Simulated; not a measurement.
{"formula": "LaFeNi2", "space_group": "R-3m", "property": "electric field gradients and quadrupole couplings", "method": {"name": "r²SCAN", "program": "our DFT code", "known_error": "In our tests on 74 crystals, none a known magnet or with a U, 83 quadrupole couplings lay typically 10% from the measured ones, but small ones can be far off, and in four salts with nearly degenerate d orbitals Fe's Mössbauer splittings were mostly 1.6 to 3 times too large."}, "notes": ["The gradients are for atoms at rest. Vzz is the tensor's principal value of largest size. A coupling is the size of eQVzz/h, for the isotope's tabulated quadrupole moment Q (Stone, IAEA, INDC(NDS)-0833, 2021).", "The gradient at Ni is less sure than the known error says. In our repeats of gradients over 0.3 × 10²¹ V/m² that passed our other checks, our DFT code's and VASP's sizes differed by over a quarter at 17 of 48 sites of Ni and 12 of 44 of Ir, against 4% of all others.", "The gradients are those of the magnetic state, whose order, uneven filling of the orbitals or slight distortion can give a site a gradient or an asymmetry that the structure's symmetry forbids. Where it makes a site's atoms differ, the largest is given. An NQR line leaves out the hyperfine field of that order, which would split it.", "The remaining notes are on the crystal's structure and ground state.", "r²SCAN puts the magnetic metals Cr, Fe and Co too low in energy beside many of their compounds, so one that has been made can seem unstable, most of all where that element is among its competing phases.", "r²SCAN can give a metal moments that are too large, or that the real one lacks, and can choose the wrong order."], "caution": "Some of these results are doubtful; see the notes after them.", "structure": {"cell": {"a": 4.101, "c": 14.698}, "sites": [["La", "3a", 0, 0, 0], ["Fe", "3b", 0, 0, 0.5], ["Ni", "6c", 0, 0, 0.1939]], "relaxed_in": "r²SCAN", "starting_structure": "a calculated one from the Alexandria database"}, "values": {"sites": {"La": {"Vzz_1e21_V_per_m2": -11.8, "asymmetry": 0.0, "Vzz_axis": "along c (towards a neighbouring Ni)", "isotope": "139La", "quadrupole_coupling_size_MHz": 58.5, "highest_NQR_line_MHz": 12.5}, "Fe": {"Vzz_1e21_V_per_m2": 8.06, "asymmetry": 0.0}, "Ni": {"Vzz_1e21_V_per_m2": 4.88, "asymmetry": 0.0, "isotope": "61Ni", "quadrupole_coupling_size_MHz": 19.1, "highest_NQR_line_MHz": 9.57}}}, "ground_state": {"method": "r²SCAN", "program": "our DFT code", "energy_above_hull_meV_per_atom": 35, "magnetic_order": "antiferromagnetic"}, "notes_on_the_results": {"notes": ["At Fe and Ni, a coarser mesh of k-points may change the gradient by up to a quarter, or by 0.04 × 10²¹ V/m² where it is small."]}, "run_times": {"this_property": ["Our DFT code, r²SCAN single point with electric field gradients, 2 runs (8 atoms, spin-polarised): 66 s (1,728 k-points) and 1.7 min (3,267 k-points) on 16 vCPUs (AMD EPYC)."]}}